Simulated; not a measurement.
{"formula": "DyAlO3", "space_group": "Pnma", "property": "refractive index and optical absorption", "method": {"name": "r²SCAN by independent particles, moved to HSE06's gap, without excitons, local fields, phonons or spin–orbit coupling", "program": "our DFT code"}, "notes": ["The 4f electrons of Dy are held in the core, so every transition from or to them is missing, and the real crystal can absorb light below these onsets.", "The onsets share the error of HSE06's gap. In our tests on 19 crystals other than halides to which it gave over 6 eV, HSE06 missed the measured gap, mostly an edge of absorption, by 0.65 eV on average, and was usually too narrow.", "The remaining notes are on the crystal's structure and ground state.", "Dy is calculated as trivalent, with its 4f electrons held in the core, so their moment and levels are left out. Its PAW file is pslibrary's, regenerated with an added f projector that was set by agreement with VASP.", "The gap in r²SCAN is usually too narrow, but the 4f levels that are left out, above all Pr's and Tb's, can really lie inside a wide gap, and make the real one narrower still."], "caution": "The crystal's structure or ground state is in some doubt; see the notes after the results.", "structure": {"cell": {"a": 5.319, "b": 7.371, "c": 5.171}, "sites": [["Dy", "4c", 0.0531, 0.25, 0.4874], ["Al", "4a", 0, 0, 0], ["O", "4c", 0.4786, 0.25, 0.5844], ["O", "8d", 0.207, 0.5446, 0.7069]], "relaxed_in": "r²SCAN", "starting_structure": "a calculated one from the Materials Project"}, "values": {"refractive_index_at_long_wavelengths": 1.9, "electronic_permittivity": 3.63, "refractive_index_at_589_nm": 1.93, "refractive_index_at_589_nm_by_polarisation": {"along a": 1.93, "along b": 1.91, "along c": 1.94}, "birefringence_at_long_wavelengths": 0.029, "birefringence_at_589_nm": 0.031, "abbe_number": 64, "onset_of_direct_absorption_at_1_per_μm_eV": 7.72, "onset_above_band_gap_eV": 0.27, "onset_of_direct_absorption_at_10_per_μm_eV": 8.12, "direct_absorption_at_589_nm_per_μm": 0, "efficiency_of_an_ideal_solar_cell_0.5_μm_thick_by_direct_absorption_percent": 0.0}, "ground_state": {"method": "r²SCAN", "program": "our DFT code", "energy_above_hull_meV_per_atom": 0, "magnetic_order_without_4f_moments": "none"}, "notes_on_the_results": {"notes": ["Every transition is moved up by 1.06 eV, which makes the least direct gap 7.46 eV, as in HSE06. That is also its band gap.", "The transition across r²SCAN's least direct gap, at Γ, is weak: its Kane energy 2|p|²/m is 0.10 eV, as a mean over polarisations (0.28 along a, 0.03 along b and 0.00 along c). That is summed over the 2 transitions within about 0.03 eV of the lowest. The first transition at that point whose mean Kane energy is 1 eV or more lies 0.80 eV higher.", "Some polarisation reaches 1 per μm at 7.60 eV, and at 7.94 eV all of them do, a spread of 0.34 eV. By axis, it is first reached at 7.78 eV along a, 7.94 eV along b and 7.60 eV along c.", "Up to 14 eV, the mean ε₂, smoothed, has a peak of 6.5 at 11.2 eV.", "The remaining notes are on the crystal's structure and ground state.", "Learned potentials relaxed some other structures of this formula and put them higher, and DFT didn't calculate them, so one may still be lower."], "on_the_method": {"known_error": "We have no test with 4f electrons held in the core, and in our tests on 54 other crystals with direct gaps over 1.2 eV, it missed the refractive index measured below the gap by 3% on average."}}, "run_times": {"this_property": ["Our DFT code, HSE06 single point with band energies (20 atoms, 24 k-points, bands at 6 k-points): 77 s on 16 vCPUs (AMD EPYC).", "Our DFT code, r²SCAN single point with independent-particle optics, 2 runs (20 atoms, 90 k-points): 15 s (1 k-point for the optics, 56 empty bands) and 3.8 min (73 empty bands) on 4 vCPUs (AMD EPYC).", "Together these used 37 vCPU-minutes."]}}